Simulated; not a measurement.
{"material": "WNi₄ on CdS(000-1)", "family": "metallic compounds on III–V and II–VI semiconductors", "design": {"semiconductor": "CdS", "face": "(000-1)", "contact": "WNi4"}, "name": "WNi₄ on CdS(000-1)", "semiconductor": "CdS", "semiconductor_face": "(000-1)", "contact": "WNi4", "contact_structure": "relaxed from COD 1523560", "contact_space_group": "I4/m", "spin": "none, so any magnetic order is left out", "terminating_element": null, "segregated_element": null, "method": "Periodic cells of alternating semiconductor and contact, each with two interfaces and its own orientation of the contact, which takes the strain. The learned potential PET-MAD chose each cell's endings and arrangement. Our DFT code then relaxed all but the semiconductor's middle in r²SCAN (PAW, 480 eV). A barrier joins r²SCAN's Fermi level to the bulk's HSE06 band edges through the electrostatic potential in that middle, with spin–orbit coupling in the valence edge. It is the named face's, and the interface energy is the mean of that face's and the opposite one's. The interface energy is against the bulk semiconductor and the strained contact, whose strain energy is the learned potential's, at the chemical potentials given, which are in the middle of any range that is left free, and against the pure element for any added atoms. That with no reservoir has each cell at the potentials that favour it least, of those that the two crystals allow. A relaxation has settled once its forces are under 0.12 eV/Å and the next step promises under 0.03 eV, or once they are under 0.35 eV/Å and two steps have gained under 0.03 eV.", "check_against_measurements": {"summary": "This method failed its comparison with measurements on such contacts. Against 47 published barriers of cleanly laid contacts on III–V crystals, nearly all pure metals and two on an antimony-covered face, it was 0.30 eV off (root mean square), and 0.19 eV too low on average. The difference between two contacts on one crystal was 0.22 eV off, which is worse than the 0.17 eV of predicting none, though the difference between two semiconductors under one metal did beat that. These compounds, the ordered alloys and interface energies are unchecked. So these values are this method's, and aren't known to be a real contact's.", "properties": {}}, "notes": ["with one cell, the barrier is that of the arrangement found, and another search could give a different one", "on this polar face the barrier is rough, as the potential's slope in the semiconductor's middle is followed in a straight line to the face", "every interface is clean and at 0 K; the search lets the outer 3 to 4 Å of each crystal mix, which for a reactive metal can take up most or all of the contact, as that may be only 11 Å thick", "the search is short and can miss the lowest arrangement, and the barriers have no image lowering or band bending", "the k-mesh is shifted to leave out the zone's centre, so states at a band's very edge aren't sampled; a negative barrier means that the Fermi level lies in the band, and its size is rough", "VASP supplied the band edges' small steps from the k-mesh to the true extrema, and the spin–orbit shift", "the search could add or remove outer atoms, so the element that meets the contact needn't be the one that usually ends this face", "the comparison with measurements above has no II–VI crystal; in a separate one, electron barriers on ZnS, ZnTe and CdTe were nearly 0.4 eV too low"], "caution": "Some of these results are doubtful; see the notes after them.", "electron_barrier_eV": 1.53, "hole_barrier_eV": 0.64, "hse06_band_gap_eV": 2.16, "interface_energy_J_per_m2": 0.82, "interface_energy_with_no_reservoir_J_per_m2": 1.51, "values_are": "means over the cells", "cells_without_a_result": 0, "barrier_standard_error_eV": 0.14, "barrier_standard_error_is": "from the 0.14 eV by which such a contact's cells usually scatter", "chemical_potentials_against_the_elements_eV": {"Cd": -0.81, "S": -0.81, "W": -0.15, "Ni": -0.04}, "cells": [{"contact_face": "(110)", "contact_strains_percent": [3.8, 2.7], "area_angstrom2": 60.2, "formula": "Cd26Ni57S32W12", "electron_barrier_eV": 1.53, "hole_barrier_eV": 0.64, "interface_energy_J_per_m2": 0.82, "rough_electron_barrier_at_the_opposite_face_eV": 0.03, "k_mesh": [4, 4, 1], "largest_force_eV_per_angstrom": 0.073, "relaxation_settled": true, "thickest_mixed_layer_angstrom": 0.3, "contact_atoms": 69, "contact_atoms_over_3.6_angstrom_from_the_semiconductors": 42, "structure_from_the_learned_potential": {"lattice_angstrom": [[6.256, 3.612, 0.0], [-4.17, 7.223, 0.0], [1.806, 0.322, 37.352]], "species": ["Ni", "Ni", "Ni", "Ni", "W", "W", "W", "W", "Ni", "Ni", "Ni", "Ni", "Ni", "Ni", "Ni", "Ni", "Ni", "Ni", "Ni", "Ni", "S", "Ni", "S", "S", "S", "S", "Cd", "Cd", "Cd", "Cd", "S", "S", "S", "S", "Cd", "Cd", "Cd", "Cd", "S", "S", "S", "S", "Cd", "Cd", "Cd", "Cd", "S", "S", "S", "S", "Cd", "Cd", "Cd", "Cd", "S", "S", "S", "S", "Cd", "Cd", "Cd", "Cd", "S", "S", "S", "S", "Cd", "Cd", "Cd", "Cd", "S", "S", "S", "S", "Cd", "Cd", "S", "S", "S", "Ni", "Ni", "Ni", "Ni", "Ni", "Ni", "Ni", "Ni", "Ni", "Ni", "Ni", "Ni", "W", "W", "W", "W", "Ni", "Ni", "Ni", "Ni", "Ni", "Ni", "Ni", "Ni", "Ni", "Ni", "Ni", "Ni", "Ni", "Ni", "Ni", "Ni", "W", "W", "W", "W", "Ni", "Ni", "Ni", "Ni", "Ni", "Ni", "Ni", "Ni", "Ni", "Ni", "Ni", "Ni"], "cartesian_positions_angstrom": [[1.094, 9.955, -15.524], [-2.025, 8.144, -15.478], [-1.529, 3.669, -15.433], [1.597, 5.459, -15.4], [-0.254, 1.516, -14.768], [2.83, 3.28, -14.755], [2.313, 7.87, -14.736], [-0.776, 5.985, -14.692], [3.603, 5.657, -13.964], [-3.186, 6.572, -13.965], [-0.073, 8.384, -13.941], [0.396, 3.851, -13.883], [4.834, 3.528, -13.315], [1.659, 1.696, -13.19], [-2.072, 4.349, -13.02], [1.259, 6.371, -13.031], [-1.267, 6.834, -12.424], [2.391, 4.179, -12.43], [-0.658, 2.0, -12.239], [1.866, 8.869, -12.208], [3.462, 6.061, -11.847], [3.533, 2.135, -11.59], [1.285, 2.711, -11.31], [0.425, 7.447, -11.253], [-2.427, 5.493, -11.201], [5.224, 3.486, -11.207], [-2.09, 3.738, -9.132], [2.21, 3.55, -8.88], [6.22, 3.646, -8.74], [0.068, 7.129, -8.656], [4.14, 4.96, -8.106], [0.058, 4.699, -8.1], [-2.048, 8.369, -8.059], [2.112, 8.451, -8.035], [2.085, 8.427, -5.5], [-2.085, 8.427, -5.5], [4.17, 4.816, -5.5], [0.0, 4.816, -5.5], [-2.085, 3.612, -4.666], [0.0, 7.223, -4.666], [0.0, 0.0, -4.666], [2.085, 3.612, -4.666], [-2.085, 3.612, -2.112], [0.0, 7.223, -2.112], [0.0, 0.0, -2.112], [2.085, 3.612, -2.112], [2.085, 8.427, -1.277], [-2.085, 8.427, -1.277], [4.17, 4.816, -1.277], [0.0, 4.816, -1.277], [2.085, 8.427, 1.277], [-2.085, 8.427, 1.277], [4.17, 4.816, 1.277], [0.0, 4.816, 1.277], [-2.085, 3.612, 2.112], [0.0, 7.223, 2.112], [0.0, 0.0, 2.112], [2.085, 3.612, 2.112], [-2.085, 3.612, 4.666], [0.0, 7.223, 4.666], [0.0, 0.0, 4.666], [2.085, 3.612, 4.666], [2.085, 8.427, 5.5], [-2.085, 8.427, 5.5], [4.17, 4.816, 5.5], [0.0, 4.816, 5.5], [-2.142, 8.25, 7.996], [2.19, 8.494, 8.075], [4.269, 4.906, 8.088], [-0.117, 4.744, 8.102], [2.095, 3.552, 8.646], [0.051, 7.227, 8.882], [6.233, 3.625, 8.999], [4.131, 7.218, 9.064], [1.849, 2.479, 10.822], [0.286, 7.617, 11.332], [0.06, 4.399, 11.753], [-3.171, 6.105, 11.978], [3.971, 4.825, 12.063], [0.985, 10.048, 12.458], [-1.687, 3.427, 12.484], [1.731, 5.472, 12.524], [-2.116, 7.945, 12.614], [-0.831, 5.842, 13.184], [2.323, 7.851, 13.206], [2.814, 3.172, 13.215], [-0.309, 1.414, 13.267], [0.406, 3.773, 13.958], [-0.102, 8.293, 13.985], [3.537, 5.566, 14.099], [-3.265, 6.471, 14.121], [1.128, 6.189, 14.801], [1.651, 1.654, 14.828], [-2.013, 4.297, 14.838], [4.763, 3.396, 14.852], [-1.269, 6.699, 15.534], [2.338, 3.993, 15.579], [-0.748, 2.2, 15.595], [1.827, 8.502, 15.6], [-0.038, 4.556, 16.36], [3.075, 6.356, 16.397], [-0.566, 9.051, 16.39], [-3.701, 7.274, 16.401], [0.667, 6.908, 17.147], [-2.45, 5.124, 17.138], [4.31, 4.221, 17.15], [1.19, 2.417, 17.169], [1.906, 4.771, 17.961], [-1.213, 2.971, 17.956], [1.389, 9.289, 17.946], [-1.735, 7.474, 17.938], [2.625, 7.148, 18.73], [-0.495, 5.33, 18.723], [0.02, 0.826, 18.73], [3.147, 2.632, 18.721], [0.217, 7.711, 19.493], [-2.91, 5.9, 19.494], [3.858, 5.014, 19.514], [0.732, 3.199, 19.525], [1.461, 5.565, 20.319], [-1.673, 3.747, 20.331], [0.931, 10.062, 20.292], [-2.175, 8.26, 20.289], [2.177, 7.906, 21.073], [-0.931, 6.114, 21.054], [-0.441, 1.596, 21.066], [2.694, 3.434, 21.058]]}, "structure_relaxed_in_r2scan": {"lattice_angstrom": [[6.256, 3.612, 0.0], [-4.17, 7.223, 0.0], [1.781, 0.363, 37.322]], "species": ["Ni", "Ni", "Ni", "Ni", "W", "W", "W", "W", "Ni", "Ni", "Ni", "Ni", "Ni", "Ni", "Ni", "Ni", "Ni", "Ni", "Ni", "Ni", "S", "Ni", "S", "S", "S", "S", "Cd", "Cd", "Cd", "Cd", "S", "S", "S", "S", "Cd", "Cd", "Cd", "Cd", "S", "S", "S", "S", "Cd", "Cd", "Cd", "Cd", "S", "S", "S", "S", "Cd", "Cd", "Cd", "Cd", "S", "S", "S", "S", "Cd", "Cd", "Cd", "Cd", "S", "S", "S", "S", "Cd", "Cd", "Cd", "Cd", "S", "S", "S", "S", "Cd", "Cd", "S", "S", "S", "Ni", "Ni", "Ni", "Ni", "Ni", "Ni", "Ni", "Ni", "Ni", "Ni", "Ni", "Ni", "W", "W", "W", "W", "Ni", "Ni", "Ni", "Ni", "Ni", "Ni", "Ni", "Ni", "Ni", "Ni", "Ni", "Ni", "Ni", "Ni", "Ni", "Ni", "W", "W", "W", "W", "Ni", "Ni", "Ni", "Ni", "Ni", "Ni", "Ni", "Ni", "Ni", "Ni", "Ni", "Ni"], "cartesian_positions_angstrom": [[1.09, 9.959, -15.519], [-2.037, 8.157, -15.468], [-1.532, 3.675, -15.433], [1.59, 5.469, -15.387], [-0.263, 1.516, -14.773], [2.829, 3.28, -14.778], [2.314, 7.872, -14.747], [-0.782, 5.982, -14.7], [3.613, 5.654, -13.95], [-3.199, 6.578, -13.973], [-0.073, 8.381, -13.943], [0.396, 3.846, -13.906], [4.833, 3.512, -13.3], [1.65, 1.713, -13.182], [-2.063, 4.387, -13.044], [1.249, 6.367, -13.037], [-1.292, 6.833, -12.425], [2.382, 4.149, -12.462], [-0.696, 2.018, -12.253], [1.896, 8.852, -12.212], [3.415, 6.029, -11.833], [3.521, 2.144, -11.562], [1.231, 2.737, -11.325], [0.408, 7.467, -11.278], [-2.396, 5.465, -11.175], [5.242, 3.448, -11.2], [-2.076, 3.732, -9.137], [2.213, 3.552, -8.902], [6.229, 3.642, -8.758], [0.071, 7.139, -8.694], [4.145, 4.96, -8.091], [0.068, 4.71, -8.096], [-2.047, 8.374, -8.052], [2.121, 8.447, -8.023], [2.085, 8.427, -5.5], [-2.085, 8.427, -5.5], [4.17, 4.816, -5.5], [0.0, 4.816, -5.5], [-2.085, 3.612, -4.666], [0.0, 7.223, -4.666], [0.0, 0.0, -4.666], [2.085, 3.612, -4.666], [-2.085, 3.612, -2.112], [0.0, 7.223, -2.112], [0.0, 0.0, -2.112], [2.085, 3.612, -2.112], [2.085, 8.427, -1.277], [-2.085, 8.427, -1.277], [4.17, 4.816, -1.277], [0.0, 4.816, -1.277], [2.085, 8.427, 1.277], [-2.085, 8.427, 1.277], [4.17, 4.816, 1.277], [0.0, 4.816, 1.277], [-2.085, 3.612, 2.112], [0.0, 7.223, 2.112], [0.0, 0.0, 2.112], [2.085, 3.612, 2.112], [-2.085, 3.612, 4.666], [0.0, 7.223, 4.666], [0.0, 0.0, 4.666], [2.085, 3.612, 4.666], [2.085, 8.427, 5.5], [-2.085, 8.427, 5.5], [4.17, 4.816, 5.5], [0.0, 4.816, 5.5], [-2.131, 8.26, 7.991], [2.191, 8.504, 8.079], [4.27, 4.909, 8.097], [-0.11, 4.746, 8.104], [2.099, 3.551, 8.653], [0.054, 7.236, 8.892], [6.242, 3.639, 9.012], [4.13, 7.228, 9.065], [1.821, 2.452, 10.828], [0.311, 7.58, 11.354], [0.074, 4.365, 11.772], [-3.094, 6.078, 12.008], [4.024, 4.781, 12.097], [1.035, 10.022, 12.47], [-1.705, 3.424, 12.479], [1.727, 5.465, 12.53], [-2.089, 7.933, 12.622], [-0.867, 5.802, 13.16], [2.311, 7.825, 13.211], [2.83, 3.141, 13.226], [-0.29, 1.407, 13.304], [0.406, 3.77, 13.959], [-0.085, 8.289, 14.0], [3.533, 5.571, 14.105], [-3.277, 6.464, 14.135], [1.135, 6.178, 14.807], [1.659, 1.641, 14.837], [-2.016, 4.277, 14.855], [4.768, 3.387, 14.867], [-1.258, 6.678, 15.53], [2.346, 3.966, 15.59], [-0.738, 2.192, 15.604], [1.826, 8.486, 15.617], [-0.033, 4.558, 16.349], [3.062, 6.355, 16.393], [-0.57, 9.049, 16.392], [-3.703, 7.278, 16.398], [0.662, 6.901, 17.156], [-2.453, 5.128, 17.142], [4.306, 4.227, 17.15], [1.184, 2.414, 17.175], [1.896, 4.782, 17.954], [-1.225, 2.985, 17.949], [1.382, 9.302, 17.937], [-1.747, 7.484, 17.928], [2.616, 7.161, 18.721], [-0.504, 5.334, 18.715], [0.007, 0.836, 18.722], [3.138, 2.639, 18.71], [0.215, 7.714, 19.481], [-2.918, 5.901, 19.482], [3.855, 5.016, 19.501], [0.723, 3.201, 19.508], [1.447, 5.587, 20.294], [-1.688, 3.766, 20.305], [0.916, 10.083, 20.263], [-2.195, 8.285, 20.263], [2.157, 7.929, 21.064], [-0.954, 6.142, 21.037], [-0.463, 1.63, 21.058], [2.671, 3.454, 21.036]]}}], "notes_on_the_results": {"notes": ["in cell 1 the two interfaces together are rich in the semiconductor's anions, as the search could choose among a face's endings and add atoms; a real contact with fewer to draw on could have another barrier", "the search could add or remove atoms at the chemical potentials given, as if from a reservoir, and the interface energy includes what that gained; had the two crystals been their only source, with pure elements left over, the same cells would give 1.51 J/m², or less if those elements reacted in turn", "the calculated gap is 0.2 to 0.4 eV narrower than the measured one"]}, "run_times": ["structure search with the learned potential PET-MAD (127 atoms): 757 s on 16 vCPUs (AMD EPYC).", "r²SCAN relaxation in our DFT code (127 atoms): 197 s on 16 vCPUs (AMD EPYC).", "r²SCAN single point in our DFT code (127 atoms): 864 s on 16 vCPUs (AMD EPYC)."]}